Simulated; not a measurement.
{"formula": "RbI", "space_group": "Fm-3m", "property": "the optical frequencies, with the atoms that move in each", "method": {"name": "lattice dynamics at Γ, starting from the crystal as relaxed in vdW-DF3-opt2", "program": "VASP 6.6.1", "run_in": "vdW-DF3-opt2", "as_run": ["VASP calculated the vibrations at Γ from displacements in vdW-DF3-opt2, for the relaxed crystal."], "in_general": "The harmonic frequencies at the zone centre of the primitive cell are calculated in the ground state's own method and magnetic order, for a metal or an insulator. They leave out the longitudinal shift, anharmonicity and the rest of the zone, so they can't show that a crystal is stable. Against 15 or more crystals' measurements, r²SCAN's and HSE06's highest frequency was typically 2 or 3% off, more if soft. Our DFT code gives the force constants, or VASP the forces on displaced atoms, from which our own scripts take them. The scripts impose the crystal's symmetry and the acoustic sum rule, and find the modes."}, "notes": ["VASP calculated the vibrations at Γ from displacements in vdW-DF3-opt2, for the relaxed crystal."], "values": {"lowest_optical_vibration_at_Γ_in_cm⁻¹": 81, "highest_vibration_at_Γ_without_the_longitudinal_shift_in_cm⁻¹": 81}, "structure": {"cell": {"a": 7.277}, "sites": [["Rb", "4a", 0, 0, 0], ["I", "4b", 0.5, 0.5, 0.5]], "relaxed_in": "vdW-DF3-opt2", "starting_structure": "a measured one from the Crystallography Open Database"}, "notes_on_the_results": {"notes": ["Optical vibrations at Γ in cm⁻¹: 81 (×3). Its kinetic energy is 60% Rb and 40% I. In a polar crystal these are the transverse frequencies.", "Each element's frequency in cm⁻¹, if one of its atoms moved in every primitive cell, all in step, with the other atoms held, as a root mean square over sites and directions: Rb 63 and I 52. The root mean square of all the frequencies at Γ, with the three acoustic ones as zero, is 58 cm⁻¹."]}, "run_times": {"this_calculation": ["VASP, vdW-DF3-opt2 forces in one displaced cell for Γ phonons, 2 runs (2 atoms, 5×5×5 k-mesh): 28 to 29 s each on 16 vCPUs (Intel Xeon)."]}}